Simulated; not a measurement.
{"formula": "MnFeNiSi", "space_group": "F-43m", "property": "relaxed structure and formation energy", "method": {"name": "r²SCAN", "program": "dft", "known_error": "On magnetic metals in our tests, it missed measured formation enthalpies by 0.08 eV per atom and volumes by 2% on average. Its competing phases and elements may have used any of our builds. Put on one zero, their energies agreed within 0.13 meV per atom in nine of ten, but about one magnetic run in fifty ended in another state."}, "notes": ["A learned potential took the relaxation's first steps, and DFT finished it. No distortion of lower symmetry was looked for, except any that an order of spins or orbitals brings, so the crystal may be unstable against one.", "The hull is built from a list of measured and predicted phases of these elements, in the same method. Most of those were relaxed by a learned potential and then loosely by DFT, which in a few left the potential's cell as it was.", "In our tests the cohesive energies of 22 transition metals missed by 0.4 eV per atom on average, and a compound carries its elements' errors in proportion.", "The states at the Fermi level are averaged over about 0.1 eV.", "Our list of phases has no other structure of this formula, so none was compared.", "r²SCAN puts the magnetic metals Cr, Fe and Co too low in energy beside many of their compounds, so one that has been made can seem unstable, most of all where that element is among its competing phases. In our tests, the formation energies of CoSb, Co₂P, Zr₂Co, HfCo₂, FeGe, FeSi and Cr₃Si lay about 0.1 to 0.2 eV per atom above measured ones, but those of Pt's alloys with Cr or Fe (CrPt₃, FePt, FePt₃ and Fe₃Pt) lay about as far below.", "r²SCAN can give a metal moments that are too large, or that the real one lacks, and can choose the wrong order."], "structure": {"cell": {"a": 5.629}, "sites": [["Mn", "4a", 0, 0, 0], ["Fe", "4c", 0.25, 0.25, 0.25], ["Ni", "4d", 0.75, 0.75, 0.75], ["Si", "4b", 0.5, 0.5, 0.5]], "relaxed_in": "r²SCAN", "before_relaxation": {"source": "a calculated one from the Open Quantum Materials Database", "space_group": "F-43m", "cell": {"a": 5.64}, "sites": [["Mn", "4a", 0, 0, 0], ["Fe", "4c", 0.25, 0.25, 0.25], ["Ni", "4d", 0.75, 0.75, 0.75], ["Si", "4b", 0.5, 0.5, 0.5]]}}, "values": {"formation_energy_eV_per_atom": -0.356, "energy_above_hull_meV_per_atom": 44, "cohesive_energy_eV_per_atom": 4.66, "band_gap_eV": 0.0, "states_at_fermi_level_per_eV_per_atom": 0.3, "unenhanced_sommerfeld_coefficient_mJ_per_K2_per_mol_of_atoms": 0.71, "density_g_per_cm3": 7.36, "volume_Å3_per_atom": 11.15, "magnetic_order": "ferromagnetic", "kind_of_order_is_decided_in_this_method": true, "net_moment_μB_per_formula_unit": 5.0, "dimensions_of_bonding": 3, "is_polar": false, "nearest_neighbours_Å": {"Mn–Fe": 2.44, "Ni–Si": 2.44}, "neighbours": {"Mn": "4 Fe at 2.44 Å, 4 Ni at 2.44 Å and 6 Si at 2.81 Å", "Fe": "4 Mn at 2.44 Å, 4 Si at 2.44 Å and 6 Ni at 2.81 Å", "Ni": "4 Si at 2.44 Å, 4 Mn at 2.44 Å and 6 Fe at 2.81 Å", "Si": "4 Ni at 2.44 Å, 4 Fe at 2.44 Å and 6 Mn at 2.81 Å"}, "shortest_distances_of_other_pairs_Å": {"Mn–Mn": 3.98, "Fe–Fe": 3.98, "Ni–Ni": 3.98, "Si–Si": 3.98}, "lowest_mixture_of_other_formulas": [{"formula": "MnNiSi", "space_group": "Pnma", "share_of_atoms": 0.608, "formation_energy_eV_per_atom": -0.529, "structure_is_from": "the Materials Project"}, {"formula": "Fe10Si", "space_group": "C2/m", "share_of_atoms": 0.275, "formation_energy_eV_per_atom": -0.097, "structure_is_by_analogy": true}, {"formula": "Mn3Ni2Si", "space_group": "Fd-3m", "share_of_atoms": 0.079, "formation_energy_eV_per_atom": -0.409, "structure_is_from": "the Materials Project"}, {"formula": "Mn6Ni16Si7", "space_group": "Fm-3m", "share_of_atoms": 0.038, "formation_energy_eV_per_atom": -0.518, "structure_is_from": "the Materials Project"}], "energy_above_that_mixture_meV_per_atom": 44}, "notes_on_the_results": {"notes": ["The formation energy is relative to antiferromagnetic δ-Mn (lower in r²SCAN than its usual form), ferromagnetic bcc Fe, ferromagnetic fcc Ni and diamond Si."]}, "run_times": {"relaxation_and_ground_state": ["The learned potential PET-OMat, first guess at the structure, which DFT may not use (4 atoms): 9 s on 4 vCPUs (AMD EPYC).", "r²SCAN single point, 17 runs (spin-polarised): from 5 s (4 atoms, 6×6×6 k-mesh) to 46 s (16 atoms, 500 k-points) on 4 vCPUs (AMD EPYC), summing to 5.2 min.", "r²SCAN single point, 2 runs (spin-polarised): 12 s (16 atoms, 256 k-points, light settings) and 14 s (8 atoms, 972 k-points) on 16 vCPUs (AMD EPYC).", "r²SCAN relaxation (4 atoms, 1,024 k-points, spin-polarised, 4 steps): 13 s on 4 vCPUs (AMD EPYC).", "r²SCAN relaxation, 4 runs (spin-polarised): from 12 s (4 atoms, 17×17×17 k-mesh, 5 steps) to 23 s (16 atoms, 256 k-points, 6 steps) on 16 vCPUs (AMD EPYC), summing to 70 s.", "r²SCAN single point with band energies, 2 runs (4 atoms, 17×17×17 k-mesh, spin-polarised): 19 s (bands at 12 k-points) and 27 s (bands at 177 k-points) on 4 vCPUs (AMD EPYC).", "Together these used 51 vCPU-minutes."]}}